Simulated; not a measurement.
{"formula": "GdNiSb", "space_group": "F-43m", "property": "Bader charges", "method": {"name": "r²SCAN, with Bader's analysis of the density", "program": "our DFT code", "known_error": "In our tests on over 100 crystals, our DFT code's and VASP's mean charges of an element differed by 0.01 e in the median, and by about 0.3 e at most, in perchlorates, where our DFT code's match a calculation with all the electrons."}, "notes": ["A Bader charge is not an oxidation state: in a salt it's usually smaller, and in an alloy it also counts how the atoms share the space.", "Our own script averages the atoms' charges, and gives any maximum of the density on a bond between two like atoms of a non-metal or metalloid to those atoms.", "The values leave out spin–orbit coupling.", "The remaining notes are on the crystal's structure and ground state.", "r²SCAN can choose the wrong magnetic order, or give one to a crystal that really has none."], "caution": "The crystal's structure or ground state is in some doubt; see the notes after the results.", "structure": {"cell": {"a": 6.374}, "sites": [["Gd", "4a", 0, 0, 0], ["Ni", "4c", 0.25, 0.25, 0.25], ["Sb", "4b", 0.5, 0.5, 0.5]], "relaxed_in": "r²SCAN", "starting_structure": "a calculated one from the Materials Project"}, "values": {"mean_charges_e": {"Gd": 1.48, "Ni": -0.65, "Sb": -0.82}, "mean_basin_volumes_Å3": {"Gd": 17.7, "Ni": 16.6, "Sb": 30.5}}, "ground_state": {"method": "r²SCAN", "program": "our DFT code", "energy_above_hull_meV_per_atom": 0, "magnetic_order": "antiferromagnetic"}, "notes_on_the_results": {"notes": ["The remaining notes are on the crystal's structure and ground state.", "Learned potentials relaxed some other structures of this formula and put them higher, and DFT didn't calculate them, so one may still be lower.", "Without spin–orbit coupling, a narrow gap in r²SCAN of a compound of Sb, Te, Hg or Tl can be too wide as well as too narrow."]}, "run_times": {"this_property": ["Our DFT code, r²SCAN single point with Bader charges (6 atoms, 256 k-points, spin-polarised): 48 s on 4 vCPUs (AMD EPYC)."]}}